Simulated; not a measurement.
{"material": "amorphous Nb₀.₆Hf₀.₄O₂.₃ on InGaAs₂", "family": "amorphous insulators on silicon, germanium and other cubic channels", "design": {"channel": "InGaAs2", "host": "Nb", "guest": "Hf", "share": 0.4, "nitrogen": 0}, "what": "one cell of amorphous Nb₀.₆Hf₀.₄O₂.₃", "formula": "Hf12Nb18O69", "method": "Quenched from the melt with the learned potential PET-MAD, which also gave the vibrations, and relaxed with its cell in r²SCAN (our DFT code). The gap with vibrations is from one snapshot, so its difference from the gap at rest is noisy. A gap is at Γ. It passes over one filled level for every 20 anions, and up to as many empty ones that are spread over fewer than ten atoms. The number of empty levels that are passed over is 2 in r²SCAN, 2 in HSE06, and in dielectric-dependent PBE0 2 at rest and 1 in the snapshot. So those four gaps may not all end on the same level. With 1 empty level passed over in each, and the same filled ones, the gaps would be 3.83, 4.92, 5.76 and 5.05 eV. Our DFT code is version 0.2.0, and VASP is version 6.6.1, in our patched build r10. PET-MAD gives forces in two ways, as the gradient of its energy and by a quicker direct prediction, which needn't agree with it. This cell was quenched with the gradient, and the glasses in the method's own check against measurements with the direct forces. The optical permittivity is from r²SCAN in VASP.", "check_against_measurements": {"summary": "This method failed its check, against internal photoemission from one group on 12 channels and photoemission from seven groups on silicon. Between channels, a change in the insulator's conduction edge over the channel's valence edge was 0.68 eV off (root mean square), where 0.5 was allowed and predicting no change gives 0.70. A change of insulator was 0.69 eV off for electrons, against 0.64, and 0.87 for holes, against 0.92. Without silica, both were about twice as far off as predicting no change. Against internal photoemission, the conduction edges of insulators other than silica lay 0.5 eV too low on silicon, on average, and 0.5 eV too high on germanium. Barriers for holes were 0.7 eV too high on average, and Al₂O₃'s and HfO₂'s on silicon 0.9 to 2.3 eV too high. Nine of the alloy channels weren't compared, SiGe among them. The channel's gap, which the barrier for electrons subtracts, is unchecked, as are the density, the permittivity and the bonds.", "properties": {}}, "caveats": ["By our own rule, a cell is partly crystallised if its cations' strongest Bragg peak is over half a perfect crystal's. Glassy ones have 0.15 to 0.4 of it, and some lie between.", "The hybrid's gaps of these glasses can miss those of real films by about 2 eV either way. Silica's is 9.9 eV against a measured 8.9 (Afanas'ev and Stesmans, 2000)."], "quench_ps": 13.8, "partly_crystallised": false, "density_g_cm3": 5.41, "optical_permittivity_zz": 3.882, "gap_ev": {"r2scan": 3.948, "hse06": 5.045, "dielectric_dependent_pbe0": 5.889, "dielectric_dependent_pbe0_with_vibrations": 5.051}, "cations": {"Hf": {"anions_around": 5.75, "median_bond_angstrom": 2.093}, "Nb": {"anions_around": 5.167, "median_bond_angstrom": 1.922}}, "largest_force_left_ev_angstrom": 0.031, "structure_from_learned_potential": {"lattice_angstrom": [[11.518, 0.0, 0.0], [0.0, 11.518, 0.0], [0.0, 0.0, 11.518]], "sites_fractional": [["Hf", 0.0795, 0.8804, 0.569], ["O", 0.6491, 0.4321, 0.0375], ["O", 0.4087, 0.3613, 0.643], ["O", 0.0882, 0.031, 0.6496], ["Hf", 0.647, 0.1054, 0.8727], ["Nb", 0.3135, 0.4114, 0.2576], ["Nb", 0.3912, 0.2049, 0.695], ["Nb", 0.9581, 0.4543, 0.0726], ["O", 0.4482, 0.7813, 0.729], ["O", 0.4281, 0.7842, 0.4833], ["O", 0.2656, 0.2664, 0.1913], ["Nb", 0.9303, 0.4882, 0.6082], ["O", 0.2159, 0.4554, 0.7956], ["O", 0.5629, 0.0151, 0.4288], ["O", 0.7578, 0.8139, 0.8013], ["Nb", 0.9282, 0.3248, 0.327], ["Nb", 0.3558, 0.7285, 0.3179], ["O", 0.3494, 0.7426, 0.1572], ["Hf", 0.6716, 0.2981, 0.1512], ["O", 0.109, 0.4644, 0.5789], ["O", 0.004, 0.2574, 0.7262], ["O", 0.2923, 0.1138, 0.7981], ["O", 0.6738, 0.9449, 0.9666], ["O", 0.4134, 0.1055, 0.5797], ["O", 0.7809, 0.0381, 0.5545], ["Hf", 0.3899, 0.979, 0.4559], ["O", 0.3161, 0.3074, 0.9529], ["O", 0.5423, 0.2189, 0.7643], ["Nb", 0.9106, 0.2139, 0.849], ["Hf", 0.6557, 0.3365, 0.6688], ["Hf", 0.1808, 0.1176, 0.2518], ["O", 0.8361, 0.2205, 0.3951], ["O", 0.668, 0.6114, 0.3793], ["O", 0.3086, 0.0594, 0.1207], ["Hf", 0.4066, 0.9065, 0.1164], ["Hf", 0.7922, 0.6985, 0.4477], ["O", 0.1594, 0.7497, 0.6833], ["Nb", 0.0788, 0.6855, 0.8178], ["O", 0.2216, 0.2607, 0.6529], ["O", 0.6192, 0.6841, 0.9329], ["Nb", 0.1367, 0.1447, 0.7482], ["O", 0.3746, 0.8971, 0.3017], ["O", 0.8439, 0.046, 0.8516], ["O", 0.1897, 0.6409, 0.9205], ["O", 0.6614, 0.1525, 0.2594], ["O", 0.9989, 0.8079, 0.8852], ["Nb", 0.3854, 0.2006, 0.05], ["O", 0.7507, 0.2322, 0.7985], ["O", 0.9819, 0.662, 0.4494], ["O", 0.3497, 0.4908, 0.125], ["O", 0.0551, 0.1237, 0.8883], ["O", 0.7126, 0.1588, 0.0381], ["Nb", 0.0675, 0.6251, 0.3199], ["O", 0.8574, 0.9158, 0.0994], ["O", 0.4288, 0.5264, 0.905], ["Nb", 0.5865, 0.5268, 0.9215], ["Hf", 0.2694, 0.4828, 0.9667], ["O", 0.0453, 0.746, 0.2234], ["O", 0.1157, 0.4424, 0.0456], ["O", 0.422, 0.3801, 0.3732], ["O", 0.2673, 0.0794, 0.3881], ["O", 0.0632, 0.241, 0.3049], ["O", 0.3252, 0.5886, 0.6084], ["O", 0.8507, 0.3365, 0.1746], ["O", 0.6988, 0.8102, 0.5456], ["O", 0.824, 0.6027, 0.5929], ["Nb", 0.9424, 0.9039, 0.2666], ["O", 0.9175, 0.3282, 0.9571], ["Hf", 0.5719, 0.8337, 0.8569], ["Hf", 0.7089, 0.0143, 0.1479], ["O", 0.9919, 0.5662, 0.7549], ["Nb", 0.251, 0.4388, 0.6465], ["O", 0.9297, 0.4322, 0.4492], ["Nb", 0.6915, 0.1135, 0.4288], ["O", 0.5627, 0.9352, 0.1706], ["O", 0.8389, 0.7797, 0.3072], ["O", 0.9211, 0.8573, 0.639], ["Nb", 0.5657, 0.4817, 0.3954], ["O", 0.638, 0.2246, 0.5278], ["O", 0.2637, 0.8973, 0.5642], ["Nb", 0.3412, 0.7504, 0.6185], ["O", 0.1911, 0.4936, 0.3178], ["O", 0.6027, 0.4533, 0.5458], ["O", 0.6522, 0.3902, 0.2992], ["O", 0.4906, 0.1163, 0.9628], ["O", 0.978, 0.5032, 0.2389], ["O", 0.4408, 0.5926, 0.3352], ["O", 0.8154, 0.0049, 0.298], ["Hf", 0.8515, 0.8922, 0.9268], ["O", 0.0215, 0.9114, 0.4138], ["O", 0.9099, 0.5795, 0.0047], ["Nb", 0.7638, 0.9074, 0.6509], ["O", 0.4403, 0.8714, 0.9543], ["O", 0.2126, 0.7077, 0.3867], ["O", 0.6235, 0.9778, 0.7456], ["O", 0.065, 0.0014, 0.2028], ["O", 0.4927, 0.2787, 0.1362], ["O", 0.6375, 0.4667, 0.7845], ["O", 0.8264, 0.378, 0.653]]}, "structure_after_r2scan": {"lattice_angstrom": [[11.053, 0.255, -0.21], [0.255, 11.765, -0.128], [-0.21, -0.128, 11.62]], "sites_fractional": [["Hf", 0.0831, 0.8912, 0.5755], ["O", 0.6402, 0.4335, 0.063], ["O", 0.4318, 0.3507, 0.6332], ["O", 0.0925, 0.0496, 0.6308], ["Hf", 0.6499, 0.1083, 0.8783], ["Nb", 0.3123, 0.4124, 0.2596], ["Nb", 0.4014, 0.1952, 0.6821], ["Nb", 0.9357, 0.45, 0.0649], ["O", 0.4591, 0.7775, 0.7185], ["O", 0.4376, 0.7715, 0.4676], ["O", 0.2522, 0.2737, 0.194], ["Nb", 0.9298, 0.4857, 0.6123], ["O", 0.251, 0.4616, 0.7823], ["O", 0.5669, 0.0098, 0.4191], ["O", 0.7597, 0.816, 0.8066], ["Nb", 0.9107, 0.3201, 0.3387], ["Nb", 0.3675, 0.7221, 0.3002], ["O", 0.3688, 0.7411, 0.1424], ["Hf", 0.6644, 0.2955, 0.1592], ["O", 0.1107, 0.4576, 0.5812], ["O", 0.0106, 0.2693, 0.7449], ["O", 0.307, 0.1185, 0.7908], ["O", 0.6706, 0.9505, 0.9695], ["O", 0.4248, 0.0792, 0.5841], ["O", 0.7796, 0.0302, 0.5586], ["Hf", 0.3944, 0.9704, 0.4462], ["O", 0.2904, 0.309, 0.957], ["O", 0.5437, 0.219, 0.7731], ["Nb", 0.9198, 0.2043, 0.8587], ["Hf", 0.6451, 0.3412, 0.6734], ["Hf", 0.1772, 0.1259, 0.2556], ["O", 0.8397, 0.2109, 0.4127], ["O", 0.6658, 0.6081, 0.3743], ["O", 0.2999, 0.0686, 0.1195], ["Hf", 0.3969, 0.9093, 0.1114], ["Hf", 0.7875, 0.7007, 0.4445], ["O", 0.1705, 0.7545, 0.6745], ["Nb", 0.0885, 0.6939, 0.8056], ["O", 0.2322, 0.2635, 0.645], ["O", 0.6149, 0.6918, 0.9371], ["Nb", 0.1445, 0.1532, 0.7389], ["O", 0.3623, 0.8924, 0.2926], ["O", 0.8484, 0.0453, 0.8669], ["O", 0.2065, 0.6468, 0.9066], ["O", 0.6499, 0.1542, 0.2633], ["O", 0.0062, 0.8024, 0.8949], ["Nb", 0.3721, 0.2072, 0.0539], ["O", 0.7579, 0.2302, 0.7998], ["O", 0.98, 0.6572, 0.4346], ["O", 0.319, 0.4978, 0.1296], ["O", 0.0715, 0.1063, 0.8727], ["O", 0.7134, 0.1611, 0.0468], ["Nb", 0.0608, 0.6242, 0.3054], ["O", 0.8576, 0.9145, 0.106], ["O", 0.4417, 0.5227, 0.9338], ["Nb", 0.6066, 0.5315, 0.9396], ["Hf", 0.2668, 0.4866, 0.9631], ["O", 0.0294, 0.7517, 0.2159], ["O", 0.0875, 0.475, 0.0125], ["O", 0.4311, 0.3765, 0.3758], ["O", 0.2762, 0.0868, 0.3877], ["O", 0.06, 0.2484, 0.3187], ["O", 0.3337, 0.5853, 0.59], ["O", 0.8513, 0.3336, 0.1795], ["O", 0.6957, 0.8097, 0.5527], ["O", 0.8315, 0.6097, 0.5919], ["Nb", 0.9438, 0.9004, 0.2697], ["O", 0.9348, 0.2974, 0.9826], ["Hf", 0.5687, 0.8367, 0.8597], ["Hf", 0.7037, 0.0183, 0.1518], ["O", 0.0019, 0.5721, 0.7556], ["Nb", 0.2695, 0.4392, 0.6336], ["O", 0.9171, 0.4381, 0.4478], ["Nb", 0.6917, 0.1121, 0.4318], ["O", 0.5568, 0.9378, 0.168], ["O", 0.8222, 0.7955, 0.3182], ["O", 0.9306, 0.8614, 0.6569], ["Nb", 0.5748, 0.4762, 0.3981], ["O", 0.6321, 0.2204, 0.5341], ["O", 0.2703, 0.8907, 0.5523], ["Nb", 0.352, 0.7442, 0.6029], ["O", 0.1823, 0.4848, 0.3274], ["O", 0.607, 0.4627, 0.551], ["O", 0.6775, 0.3779, 0.3179], ["O", 0.4884, 0.1295, 0.9706], ["O", 0.963, 0.5212, 0.2176], ["O", 0.4408, 0.5754, 0.3198], ["O", 0.8128, 0.0095, 0.302], ["Hf", 0.8546, 0.8924, 0.9341], ["O", 0.025, 0.8991, 0.4193], ["O", 0.829, 0.5348, 0.9848], ["Nb", 0.761, 0.9077, 0.657], ["O", 0.4287, 0.8842, 0.9478], ["O", 0.2177, 0.7002, 0.3522], ["O", 0.6226, 0.9827, 0.7498], ["O", 0.0615, 0.007, 0.2196], ["O", 0.4764, 0.293, 0.1446], ["O", 0.636, 0.4587, 0.8012], ["O", 0.8217, 0.3837, 0.6543]]}, "run_times": ["r²SCAN and HSE06 on the channel's crystal in our DFT code (8 atoms): 279 s on 16 vCPUs (AMD EPYC).", "melt and quench of the insulator on the channel with PET-MAD, 10 runs (232 atoms): 869 to 1,632 s each on 16 vCPUs (AMD EPYC).", "r²SCAN relaxation of the stack in our DFT code, 10 runs (232 atoms): 339 to 952 s each on 16 vCPUs (AMD EPYC, Intel Xeon).", "melt, quench and vibrations of the glass with PET-MAD, on its energy's gradient, 6 runs (99 atoms): 2,327 to 3,731 s each on 4 vCPUs (AMD EPYC, Intel Xeon).", "r²SCAN relaxation of the glass in our DFT code, 6 runs (99 atoms): 388 to 841 s each on 16 vCPUs (AMD EPYC, Intel Xeon).", "levels of the glass in our DFT code, once with HSE06 and twice with dielectric-dependent PBE0, 6 runs (99 atoms): 376 to 937 s each on 16 vCPUs (AMD EPYC, Intel Xeon)."]}